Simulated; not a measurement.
{"subject": "Diffusion of one Rh adatom on Rh(111) with Si in a quarter of its top layer", "series": ["Rh adatoms on Rh(111), with a solute in a quarter of its top layer, in which the solute changes"], "substrate": "The cell has Rh₆₀Si₄ and one adatom, in 10.69 × 10.69 Å at 60°, and is 22.1 Å high. It was cut from the fcc crystal (a = 3.780 Å in PBEsol), with close-packed rows along x, and its lowest 32 atoms are held. The added element's arrangement is a chosen model, p(2×2), and wasn't compared with others, such as mixed, clustered or misfitted ones. The clean slab was relaxed in each semilocal method, also from one random shake, which found nothing lower by over 0.02 eV. No other reconstruction was tried, whatever the real face does.", "method": {"PBEsol": "Plane-wave PAW in the DFT code, with a cutoff of 420 eV (the middle of a smooth one), 3 × 3 k-points centred on Γ, Gaussian smearing of 0.15 eV extrapolated to zero, and a dipole correction. Sites and saddles were run without spin, unless a test of each found a lower magnetic state. Each site and saddle is converged to 0.03 eV/Å on DFT's own forces, and each saddle's DFT curvature along its path is negative or nearly zero, unless a doubt says otherwise. Forces had an SCF tolerance of 1e-6 eV an atom, which is looser than the default. Each energy had the default, and the program's search for lower electronic states. In a magnetic slab that search keeps the order of the slab's moments.", "r²SCAN+rVV10": "Converged in the same way at its own lattice constant (+0.2%), with a cutoff of 450 eV. Its points began at PBEsol's, and it had no search of its own for other sites or paths.", "RPBE": "Converged in the same way at its own lattice constant (+1.9%), with a cutoff of 420 eV. Its points began at PBEsol's, and it had no search of its own for other sites or paths.", "search": "The learned potential PET-MAD-S v1.6.0 and then PET-OMAD-S v1.0.0, corrected to this case's 43 PBEsol points, proposed the structures. From 12 unlike places it found 4 sites and traced 7 paths between sites, and 2 exchanges with one surface atom, of which DFT followed the lowest if it came within about 0.6 eV of the hops. Every energy here is DFT's, but which sites a saddle joins, and the stability of each point in other directions, rest on that corrected potential.", "left_out": "The energies have no zero-point or thermal part, and no spin–orbit coupling. The cell is neutral, and the surface has no defects but those named."}, "known_errors": ["No measurement on a strained, capped, alloyed or partly covered metal was compared. Against 87 measured barriers on flat faces, mostly of metals, r²SCAN+rVV10's median error is 26% (0.08 eV), more often too high than too low, which misses our mark of 20%. Between cases that share an adatom or a substrate and differ by over 0.1 eV, it has the right order in 169 of 186 pairs, with a mean error of 47% of the mean difference. The measurements have errors too, and those of different laboratories sometimes differ severalfold. On the 67 that all three have, the median errors are 25% in r²SCAN+rVV10, 26% in PBEsol and 19% in RPBE.", "Against 26 measured adsorption energies of metal atoms, nearly all on metals, r²SCAN+rVV10's median error is 26% (0.53 eV; always guessing the measured median gives 15%), and it binds too strongly in 21. That misses our mark of 10%.", "A harder search from other starts, begun on another potential, was made for 24 random cases of this sort. It changed none of 31 barriers by over 0.03 eV, and 2 more had a value in only one of the searches. Rearranged structures are only met by chance, and it met one over 0.1 eV below the usual search's lowest in 1 of those cases. In one its lowest site was 1.6 eV (20%) higher.", "In 15 random cases on flat metals, two more layers with a finer k-mesh and more vacuum changed barriers by a mean of 0.01 eV (2% of their mean size) and at most 0.03 eV, and adsorption energies by a mean of 0.04 eV (1% or less of their mean size) and at most 0.14 eV. In 1 case the larger cell gave no barrier. In one more the two cells' lowest sites were unlike structures, 2.8 eV apart.", "In 11 random cases on flat metals, a wider cell changed barriers by a mean of 0.01 eV (3% of their mean size) and at most 0.07 eV, and adsorption energies by a mean of 0.04 eV (1% of their mean size) and at most 0.11 eV. In one more the two cells' lowest sites were unlike structures, 1.1 eV apart."], "meanings": "An adsorption energy is from the clean slab and the free atom, and is negative where the atom binds. A barrier for hopping is the highest saddle on the lowest route that was found from the adatom's lowest site to a copy of it, less that site's energy. A structure counts as rearranged, and not as a site, if an atom of the slab has left its place, or if the adatom lies over 2 Å below where it would touch the slab from above (by covalent radii). In an exchange the adatom takes a surface atom's place, and that atom becomes the adatom. Its barrier also counts from the lowest site.", "doubts": ["Some of these results are doubtful; see the notes after them."], "energies_eV": {"barrier for hopping, in the easiest direction": {"PBEsol": 1.141, "r²SCAN+rVV10": 1.067, "RPBE": 1.025}, "barrier for exchange with a surface atom": {"PBEsol": 1.129, "r²SCAN+rVV10": 0.9, "RPBE": 0.741}, "adsorption energy": {"PBEsol": -5.735, "r²SCAN+rVV10": -4.913, "RPBE": -4.386}}, "agreement_between_methods": ["The barrier for hopping spans 0.116 eV among these 3 methods, or 11% of their mean size.", "The adsorption energy spans 1.349 eV among these 3 methods, or 27% of their mean size.", "Of the easiest hop and exchange, exchange is lower in r²SCAN+rVV10 and RPBE, while the two lie within 0.02 eV in PBEsol.", "They agree on the sign of each energy that more than one of them gives."], "rates_per_second": {"about": "At 25, 100, 250 and 400 °C, for crossing one copy of that saddle from the site that its barrier counts from, by transition-state theory with no tunnelling or recrossing. Every method takes PBEsol's prefactors, which treat the adatom alone, on a held slab, as a quantum harmonic oscillator. The prefactors haven't been checked against measurements, and an error of 0.1 eV in a barrier changes a rate 49-fold at 25 °C and 5.6-fold at 400 °C.", "hopping, in the easiest direction": {"prefactor": "3.0e12, 3.0e12, 3.0e12, 3.0e12 (from vibrations of 2.6, 4.2 and 5.8 THz at the site, and 3.6 and 5.8 THz across the saddle)", "PBEsol": "1.6e-7, 1.2e-3, 3.1e1, 8.6e3", "r²SCAN+rVV10": "2.8e-6, 1.2e-2, 1.6e2, 3.1e4", "RPBE": "1.4e-5, 4.3e-2, 4.0e2, 6.4e4", "fastest_over_slowest": "91, 37, 13, 7.4"}, "exchange with a surface atom": {"prefactor": "3.0e12, 3.0e12, 3.0e12, 3.0e12 (assumed to be that for hopping in the easiest direction, so these rates may be tenfold off or more)", "PBEsol": "2.5e-7, 1.7e-3, 4.0e1, 1.1e4", "r²SCAN+rVV10": "1.9e-3, 2.1e0, 6.4e3, 5.5e5", "RPBE": "9.0e-1, 3.0e2, 2.2e5, 8.5e6", "fastest_over_slowest": "3.6e6, 1.7e5, 5.5e3, 8.0e2"}}, "routes_in_PBEsol": {"barrier for hopping, in the easiest direction": "Routes of this height span the whole plane. On the corrected potential one of them has 3 moves, of 2.1, 2.1 and 1.8 Å, and advances by (-5.4, 0.0) Å.", "barrier for exchange with a surface atom": "On the corrected potential the Rh atom that is pushed out ends 3.6 Å from where the adatom was."}, "sites_and_saddles_in_PBEsol": {"lowest site": {"place": "0.5 Å from an hcp hollow (above an atom of the second layer)", "nearest_neighbours_A": "1 Si at 2.19, 1 Rh at 2.49, 1 Rh at 2.50", "height_over_the_clean_slab's_outermost_atom_A": 1.49, "most_displaced_atom_of_the_slab": "Si, by 0.47 Å", "adatom's_Bader_charge_e": -0.47, "adatom's_Hirshfeld_moment_muB": 0.0, "change_in_the_work_function_eV": -0.25, "atoms_around_the_adatom_A": "Rh 0.00 0.00 0.00; Si -0.06 -1.48 -1.62; Rh 1.39 1.45 -1.47; Rh -1.46 1.40 -1.47; Rh 2.50 -1.00 -1.47; Rh -2.65 -1.00 -1.47; Rh -0.05 0.54 -3.62; Rh -0.08 3.69 -1.51; Rh 1.33 -3.48 -1.48; Rh -1.43 -3.47 -1.48"}, "saddle of the hop": {"energy_over_the_lowest_site_eV": 1.141, "place": "a bridge", "nearest_neighbours_A": "1 Rh at 2.37, 1 Rh at 2.40", "height_over_the_clean_slab's_outermost_atom_A": 1.87, "most_displaced_atom_of_the_slab": "Rh, by 0.28 Å", "adatom's_Bader_charge_e": -0.01, "adatom's_Hirshfeld_moment_muB": 0.0, "change_in_the_work_function_eV": -0.38, "adatom's_rough_share_of_the_motion_along_the_path": 0.88, "atoms_around_the_adatom_A": "Rh 0.00 0.00 0.00; Rh -0.56 -1.36 -1.85; Rh 0.55 1.39 -1.88; Rh 2.08 -0.80 -1.79; Si -2.01 1.36 -1.92; Rh -3.21 -0.84 -1.84; Si 0.73 -3.44 -1.95; Rh -0.68 0.56 -4.02; Si 3.38 1.34 -1.96"}, "saddle of the exchange": {"energy_over_the_lowest_site_eV": 1.129, "nearest_neighbours_A": "1 Si at 2.24, 2 Rh at 2.44, 1 Rh at 2.48, 1 Rh at 2.86", "height_over_the_clean_slab's_outermost_atom_A": 0.26, "most_displaced_atom_of_the_slab": "Rh, by 1.60 Å, with its neighbours 1 Si at 2.26, 1 Rh at 2.44, 1 Rh at 2.46, 1 Rh at 2.59 Å", "adatom's_Bader_charge_e": -0.38, "adatom's_Hirshfeld_moment_muB": 0.0, "change_in_the_work_function_eV": -0.03, "adatom's_rough_share_of_the_motion_along_the_path": 0.26, "atoms_around_the_adatom_A": "Rh 0.00 0.00 0.00; Si 1.95 1.05 -0.32; Rh -0.35 -2.28 0.82; Rh -1.94 1.47 -0.25; Rh 0.31 0.06 -2.46; Rh -2.53 -1.33 -0.23; Rh 0.32 3.05 -0.25; Rh 2.77 -1.34 -0.26; Rh -1.02 -2.23 -2.33; Rh -2.35 0.06 -2.44; Rh -1.00 2.39 -2.47; Rh 1.64 -2.22 -2.44; Rh 1.65 2.39 -2.42; Rh 2.98 0.08 -2.44; Rh 1.44 -3.57 -0.28; Si -4.04 0.68 -0.25; Si -1.07 -4.04 -0.40"}, "other site 1": {"energy_over_the_lowest_site_eV": 0.951, "place": "an fcc hollow (above no atom of the second layer)", "nearest_neighbours_A": "2 Rh at 2.45, 1 Rh at 2.46", "height_over_the_clean_slab's_outermost_atom_A": 1.94, "most_displaced_atom_of_the_slab": "Rh, by 0.17 Å", "adatom's_Bader_charge_e": 0.0, "adatom's_Hirshfeld_moment_muB": 0.0, "change_in_the_work_function_eV": -0.4, "atoms_around_the_adatom_A": "Rh 0.00 0.00 0.00; Rh -1.21 -1.03 -1.87; Rh 1.51 -0.53 -1.86; Rh -0.29 1.57 -1.86; Si 0.00 -3.18 -2.03; Si -2.75 1.60 -2.03; Si 2.76 1.59 -2.03"}}, "clean_surface": {"work_function_eV": {"PBEsol": 5.1, "r²SCAN+rVV10": 5.07, "RPBE": 4.81}, "top_layer's_d_band_centre_from_the_Fermi_level_eV": {"PBEsol": {"Rh": -1.74}}, "largest_Hirshfeld_moment_of_an_atom_muB": {"PBEsol": 0.0, "r²SCAN+rVV10": 0.46, "RPBE": 0.0}}, "free_atom": {"moment_muB": {"PBEsol": 3.0, "r²SCAN+rVV10": 3.0, "RPBE": 3.0}}, "notes_on_the_results": {"doubts": ["For the saddle of the exchange, the program warned in r²SCAN+rVV10 that a lower magnetic order may exist.", "The clean slab is magnetic in r²SCAN+rVV10 (up to 0.46 μB on an atom), but not in PBEsol and RPBE. That magnetism may be an error of the functional, which its values then carry."]}, "run_times": ["r²SCAN+rVV10 relaxation of a bulk metal in the DFT code (1 atoms): 9 s on 8 vCPUs (AMD EPYC).", "r²SCAN+rVV10 relaxation of a clean slab (64 atoms): 1,773 s on 16 vCPUs (AMD EPYC).", "PBEsol relaxation of a bulk metal in the DFT code (1 atoms): 8 s on 8 vCPUs (AMD EPYC).", "PBEsol relaxation of a clean slab, 2 runs (64 atoms): 67 to 288 s each on 16 vCPUs (AMD EPYC).", "search for sites and paths on the learned potential PET-MAD-S v1.6.0 (65 atoms): 363 s on 8 vCPUs (AMD EPYC).", "PBEsol single points that steer the search in the DFT code, 11 runs (65 atoms): 29 to 163 s each on 16 vCPUs (AMD EPYC).", "search for sites and paths on the learned potential PET-OMAD-S v1.0.0, corrected to the DFT points so far, 5 runs (65 atoms): 250 to 516 s each on 8 vCPUs (AMD EPYC).", "PBEsol points that settle a minimum, and its search for lower states, in the DFT code, 2 runs (65 atoms): 313 to 341 s each on 16 vCPUs (AMD EPYC).", "PBEsol points that settle a saddle, and its search for lower states, in the DFT code, 3 runs (65 atoms): 284 to 766 s each on 16 vCPUs (AMD EPYC, Intel Xeon).", "PBEsol single point of a clean slab, with the search for lower states, in the DFT code (64 atoms): 256 s on 16 vCPUs (Intel Xeon).", "PBEsol states of a free atom in the DFT code (1 atoms): 15 s on 8 vCPUs (AMD EPYC).", "PBEsol single points for the adatom's vibrations in the DFT code, 2 runs (65 atoms): 168 to 170 s each on 16 vCPUs (AMD EPYC).", "r²SCAN+rVV10 single point of a clean slab, with the search for lower states, in the DFT code (64 atoms): 534 s on 16 vCPUs (AMD EPYC).", "r²SCAN+rVV10 states of a free atom in the DFT code (1 atoms): 35 s on 8 vCPUs (AMD EPYC).", "r²SCAN+rVV10 points that settle a minimum, and its search for lower states, in the DFT code (65 atoms): 1,131 s on 16 vCPUs (AMD EPYC).", "r²SCAN+rVV10 points that settle a saddle, and its search for lower states, in the DFT code, 2 runs (65 atoms): 807 to 1,602 s each on 16 vCPUs (AMD EPYC).", "RPBE relaxation of a bulk metal in the DFT code (1 atoms): 8 s on 8 vCPUs (AMD EPYC).", "RPBE relaxation of a clean slab, 2 runs (64 atoms): 69 to 311 s each on 16 vCPUs (AMD EPYC).", "RPBE single point of a clean slab, with the search for lower states, in the DFT code (64 atoms): 271 s on 16 vCPUs (AMD EPYC).", "RPBE states of a free atom in the DFT code (1 atoms): 13 s on 8 vCPUs (AMD EPYC).", "RPBE points that settle a minimum, and its search for lower states, in the DFT code (65 atoms): 363 s on 16 vCPUs (AMD EPYC).", "RPBE points that settle a saddle, and its search for lower states, in the DFT code, 2 runs (65 atoms): 461 to 495 s each on 16 vCPUs (AMD EPYC)."]}